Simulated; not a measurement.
{"formula": "CsSbPo2", "space_group": "P2_1/c", "property": "point defect", "of": {"defect": "Cr on Sb's site"}, "method": {"name": "r²SCAN+rVV10 supercell at one k-point, searched from several starting structures in PBEsol, corrected for its size, and set against HSE06's band edges", "program": "VASP 6.6.1, with our DFT code for the band edges and the permittivity, and pydefect 0.10.1 for the correction", "known_error": "Twenty-nine levels of Ti to Cu, nearly all in tetrahedral semiconductors, were 0.2 eV from measured ones on average, but both in gaps of over 3.5 eV were 0.8 too high; formation energies were 0.5 eV off for Schottky and Frenkel pairs, nearly all in halides, and a like calculation of neutral oxygen vacancies was 0.8 eV off."}, "notes": ["Charges from +4 to −1 were calculated, in a supercell of 48 atoms whose images lie 11.1 Å apart. There, at one mean-value k-point, away from Γ, VASP relaxed 33 defect structures with PBEsol, and then, with r²SCAN+rVV10, the best at each charge that the defect held. A relaxation stops, often at its first step in the second functional, once it is predicted to gain under 4 meV more in the first or 8 meV in the second, and that gain is counted. One that runs out of steps may have up to 50 meV left. The size correction (after Kumagai and Oba) uses a static permittivity of 10 to 34 by axis.", "Only the nearest neighbours are listed, so longer bonds may be left out.", "The remaining notes are on the crystal's structure and ground state.", "Rough estimates, from structures that learned potentials relaxed, put some other structures of this formula higher, and DFT didn't calculate them.", "Nearly all the compounds of Po from which the hull is built are copies of like elements' compounds, so a missing competing phase is likelier than usual.", "The ground state's band edges weren't searched for again with spin–orbit coupling, so its gap with that may be too wide. The ground state's two gaps alone don't show whether spin–orbit coupling has inverted the bands.", "Without spin–orbit coupling, the gap in r²SCAN+rVV10 of a compound of Pb, Bi or Po can be far wider than the real one, as it is in PbTe and Bi₂Te₃.", "With spin–orbit coupling a gap in r²SCAN+rVV10 is usually too narrow, unless the bands are inverted, so it needn't be nearer the real one than the gap without."], "caution": "Some of these results are doubtful; see the notes after them.", "structure": {"cell": {"a": 7.769, "b": 11.117, "c": 8.245, "beta": 103.47}, "sites": [["Cs", "4e", 0.1905, 0.0479, 0.2784], ["Sb", "4e", 0.4099, 0.6716, 0.3715], ["Po", "4e", 0.1449, 0.7564, 0.5354], ["Po", "4e", 0.3229, 0.0782, 0.7883]], "relaxed_in": "r²SCAN+rVV10", "starting_structure": "a guess, made by putting other elements into another crystal's structure, with its cell estimated from like compounds, by learned potentials and a fit to DFT's volumes"}, "values": {"stable_charges": null, "transition_levels": null, "formation_energy_with_fermi_level_at_valence_band_top_eV": null, "formation_energy_with_fermi_level_in_mid_gap_eV": null}, "ground_state": {"method": "r²SCAN+rVV10", "program": "our DFT code", "energy_above_hull_meV_per_atom": 20, "magnetic_order": "none"}, "notes_on_the_results": {"notes": ["The band edges are HSE06's, by our DFT code, 0.7 eV apart. Aligned by the mean electrostatic potential, HSE06's valence-band top lies 0.17 eV below r²SCAN+rVV10's, and its conduction-band bottom 0.10 eV above r²SCAN+rVV10's, whose gap is 0.48 eV with the supercell's settings. These values leave out spin–orbit coupling, which narrows the ground state's gap by 0.19 eV. Unless it is said below, a deep level stays put while those edges move, so its depth changes by that edge's shift.", "The defect's levels aren't settled, since at a charge of +4 and +3 the whole cell rearranged. Started from the same rearrangement, the perfect supercell gains nothing that matters in PBEsol, so the rearrangement is the defect's own, and reaches too far for this cell.", "The study goes on without counting those runs of the defect, so none of the numbers below is settled. That leaves no calculated state at a charge of +4, though one there may be stable. It may lie far lower, so any formation energy below may be far too high, and any charge beyond those that were calculated is a guess. As the Fermi level rises through the gap, the defect's charge goes from +2 to 0, then −1. (+2/0) lies 0.04 eV above the valence-band top and 0.71 eV below the conduction-band bottom. It takes more than one electron at once, but there the charge +1 lies 0.08 eV higher, so near that a negative U isn't shown. (0/−1) lies 0.50 eV above the valence-band top and 0.25 eV below the conduction-band bottom.", "At a charge of +2, with one unpaired electron and 67% of the atoms' spin on one Cr, it has 4 Po at 2.60 to 2.77 Å, where Sb had 4 Po at 2.87 to 3.25 Å, and lies 0.8 Å off the site, and 2 Po atoms have moved 0.7 to 0.9 Å off their sites. At a charge of 0, with three unpaired electrons and 83% of the atoms' spin on one Cr, it has 5 Po at 2.75 to 3.06 Å, where Sb had 4 Po at 2.87 to 3.25 Å, and one Po atom has moved 1.3 Å towards the defect's site. At a charge of −1, with four unpaired electrons and 89% of the atoms' spin on one Cr, it has 4 Po at 2.83 to 2.90 Å, where Sb had 4 Po at 2.87 to 3.25 Å.", "Formation energy, not settled: 0.92 eV with the Fermi level in mid-gap (0.85 eV at the valence-band top and 0.67 eV at the conduction-band bottom), under the conditions of growth that favour the defect most, with chemical potentials, counted from the elements at 0 K, of −0.41 eV for Cr and 0.00 eV for Sb, in equilibrium with elemental Sb, solid Cs₂Po₃ (structure by analogy), solid Cs₂Po₅ (structure by analogy) and solid CsCr₅Po₈ (structure by analogy). These energies put the crystal 20 meV per atom above its competing phases of other formulas, which is within the functional's error, so it is taken as level with them, which narrows the chemical potentials' range or fixes them.", "At a charge of −1 the defect can capture a hole from the valence-band top, which frees 0.50 eV. Its luminescence isn't settled, since its levels aren't, so these numbers are only for information. The atoms then move, by 14.0 amu^½ Å in mass-weighted distance, and give 0.26 eV to phonons, so the emission peaks at 0.25 eV. Of that relaxation, 0.06 eV is the correction for the cell's size, mostly for the ions' polarisation beyond it. The motion and its forces are only those within the cell. By the forces that set off that motion, the phonons' mean energy is 7 meV, and so the Huang–Rhys factor is 36. That makes the band 0.10 eV wide at half its height in the cold, and 0.27 eV at 300 K. The two states' parabolas cross 0.06 eV up, which is the classical barrier to capture without light. Any error in HSE06's gap passes into these energies.", "At a charge of +4, +3 and +1 at least one starting structure didn't settle, or rearranged the whole cell, and is left out. Where Cr has a partly filled d or f shell, its levels are less sure, since r²SCAN misplaces such a shell. At a charge of +3 a state with two unpaired electrons lay lowest in PBEsol, but had some of its charge in a band. So the one that was kept, with no unpaired electrons, may be an excited state, and that charge more stable than it seems. That near the valence-band top, and at so high a charge, (+2/0) may not lie in the gap at all, given the error of the correction for the cell's size.", "These further numbers aren't settled. States at a charge of +4 and +3 aren't counted, since the whole cell rearranged. If they are counted, then by r²SCAN+rVV10's own states, at +4, +3, +2, +1, 0 and −1, the uncounted state at a charge of +4 misses being stable by 1.18 eV, and the uncounted state at a charge of +3 misses being stable by 0.05 eV. A carrier in a wide orbital is counted from its band edge there, and moves with it from r²SCAN to HSE06. The energy of so spread a hole depends on the cell. At its one k-point, the perfect crystal's highest filled level lies 0.17 eV below the valence-band top."]}, "run_times": {"this_property": ["Our DFT code, r²SCAN single point (16 atoms, 12 k-points): 47 s on 4 vCPUs (Intel Xeon).", "Our DFT code, r²SCAN single point (16 atoms, 60 k-points): 35 s on 16 vCPUs (Intel Xeon).", "Our DFT code, r²SCAN single point with band energies, 3 runs (16 atoms, 45 k-points): from 19 s (bands at 4 k-points) to 62 s (bands at 100 k-points) on 16 vCPUs (Intel Xeon), summing to 2.1 min.", "Our DFT code, HSE06 single point with band energies (16 atoms, 20 k-points, bands at 5 k-points): 4.0 min on 32 vCPUs (AMD EPYC).", "Our DFT code, r²SCAN DFPT Γ-point phonons, permittivity and Born charges with their ground state (16 atoms, 60 k-points): 2.4 h on 16 vCPUs (Intel Xeon).", "pydefect, finite-size charge corrections, 36 runs: 2 to 4 s each on 4 vCPUs (AMD EPYC), summing to 91 s.", "Its runs, timed or not, include those on the perfect crystal, and any on an element, but not those behind its hull of competing phases."]}}